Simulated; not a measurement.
{"series": "Films of YNi2Ge2 (space group I4/mmm) with diffuse faces", "what_changes": "the face and the current's direction", "about": "These values are gathered from the members' own records, and the series may have further members that aren't given here. A pair of members is compared in the methods that have both. The methods disagree on it if two put it in opposite orders, each by more than any stated margin, and it's otherwise too close to tell if one is within that margin. Signs are counted likewise. A percentage is null where the mean size is within the margin. Agreement between methods doesn't show that they're right.", "quantities": [{"quantity": "the resistivity at 10 nm and 295 K, in µΩ cm", "methods_and_checks": ["Plane-wave PAW DFT, on perfect crystals, each at its functional's own 0 K lattice. Each film or square line is a flawless single crystal at 295 K, with the bulk's bands, and with walls that are assumed to scatter every electron diffusely. Grain boundaries, liners, surface states and confinement are left out, so the narrowest widths only show that model's limit. It's solved in the relaxation-time approximation, in which each state takes the transport time of the nearest patch of the Fermi surface in the bulk's full Boltzmann solution for scattering by phonons. A mean is over 192 evenly spread orientations, as for long grains in series. This model passed its lab check on elemental metals' films. With diffuse faces the main method differed from 16 measured rises in resistivity of thin single-crystal films, of 6 elemental metals and nearly all from one laboratory, by 39% on average (12 too low), where our limit for passing is 50%, and gave about half of the one magnet's. It differed from 12 less certain values by a factor of 1.5 on average. An earlier study of this model missed a stricter limit on more films. Lines are unchecked. No compound has a firm check. The indices count a conventional cell whose a, b and c are 4.04, 4.04 and 9.75 Å."], "members": [{"member": "(001), with the current along [100]", "r²SCAN": 36.8, "PBEsol": 36.6, "RPBE": 40.0, "r²SCAN with spin–orbit coupling": 36.9}, {"member": "(001), with the current at right angles to [100]", "r²SCAN": 36.8, "PBEsol": 36.6, "RPBE": 40.0, "r²SCAN with spin–orbit coupling": 36.9}, {"member": "(100), with the current along [010]", "r²SCAN": 35.7, "PBEsol": 35.7, "RPBE": 38.8, "r²SCAN with spin–orbit coupling": 35.8}, {"member": "(100), with the current at right angles to [010]", "r²SCAN": 18.4, "PBEsol": 18.2, "RPBE": 20.1, "r²SCAN with spin–orbit coupling": 18.5}, {"member": "(110), with the current along [1-11]", "r²SCAN": 22.8, "PBEsol": 22.6, "RPBE": 24.8, "r²SCAN with spin–orbit coupling": 22.9}, {"member": "(110), with the current at right angles to [1-11]", "r²SCAN": 30.7, "PBEsol": 30.7, "RPBE": 33.5, "r²SCAN with spin–orbit coupling": 30.9}, {"member": "(101), with the current along [010]", "r²SCAN": 36.3, "PBEsol": 36.2, "RPBE": 39.4, "r²SCAN with spin–orbit coupling": 36.4}, {"member": "(101), with the current at right angles to [010]", "r²SCAN": 22.0, "PBEsol": 21.7, "RPBE": 23.8, "r²SCAN with spin–orbit coupling": 22.2}, {"member": "(111), with the current along [1-10]", "r²SCAN": 35.1, "PBEsol": 35.1, "RPBE": 38.3, "r²SCAN with spin–orbit coupling": 35.3}, {"member": "(111), with the current at right angles to [1-10]", "r²SCAN": 20.4, "PBEsol": 20.2, "RPBE": 22.2, "r²SCAN with spin–orbit coupling": 20.6}], "agreement": {"margin": 0.3, "all methods": {"on_each_member's_sign": {"agree": 10, "disagree": 0}, "on_each_pair's_order": {"agree": 44, "disagree": 0, "too_close_to_tell": 1}}, "PBEsol against r²SCAN": {"on_each_member's_sign": {"agree": 10, "disagree": 0}, "on_each_pair's_order": {"agree": 44, "disagree": 0, "too_close_to_tell": 1}, "mean_difference": -0.14, "mean_absolute_difference_as_percent_of_the_mean_size": 0.5, "mean_absolute_difference_in_changes_between_members_as_percent_of_their_mean_size": 1.4}, "RPBE against r²SCAN": {"on_each_member's_sign": {"agree": 10, "disagree": 0}, "on_each_pair's_order": {"agree": 44, "disagree": 0, "too_close_to_tell": 1}, "mean_difference": 2.59, "mean_absolute_difference_as_percent_of_the_mean_size": 8.8, "mean_absolute_difference_in_changes_between_members_as_percent_of_their_mean_size": 8.6}, "r²SCAN with spin–orbit coupling against r²SCAN": {"on_each_member's_sign": {"agree": 10, "disagree": 0}, "on_each_pair's_order": {"agree": 44, "disagree": 0, "too_close_to_tell": 1}, "mean_difference": 0.14, "mean_absolute_difference_as_percent_of_the_mean_size": 0.5, "mean_absolute_difference_in_changes_between_members_as_percent_of_their_mean_size": 0.6}}}]}